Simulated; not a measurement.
{"material": "amorphous Hf₀.₇Ga₀.₃O₁.₅₉N₀.₁₈ on GaN", "family": "amorphous insulators on GaN and silicon carbide", "design": {"channel": "GaN", "host": "Hf", "guest": "Ga", "share": 0.3, "nitrogen": 0.1}, "what": "one cell of amorphous Hf₀.₇Ga₀.₃O₁.₅₉N₀.₁₈", "formula": "Ga11Hf26N7O58", "method": "Quenched from the melt with the learned potential PET-MAD, which also gave the vibrations, and relaxed with its cell in r²SCAN (our DFT code). The gap with vibrations is from one snapshot, so its difference from the gap at rest is noisy. A gap is at Γ. It passes over one filled level for every 20 anions, and up to as many empty ones that are spread over fewer than ten atoms. The optical permittivity is from r²SCAN in VASP.", "check_against_measurements": {"summary": "Barriers for holes were compared with 18 photoemission values from three groups, mostly of simple oxides on GaN. A change of insulator within one group's values was 0.63 eV off, against 1.03 eV for predicting no change, but among the metal oxides alone it was hardly better than predicting no change. Barriers for electrons failed the same check (1.6 eV off, no better than no change), and oxynitrides, the interface's own dipole and the other properties are unchecked.", "properties": {"barrier for holes": {"bar": "missed, with an error in a change of 0.63 eV, where 0.5 was allowed and predicting no change gives 1.03", "least_change_taken_as_resolved": "0.65 eV"}}, "failed": {"barrier for electrons": "an error in a change of 1.63 eV, against a bar of 0.50 and 1.60 for predicting no change"}}, "known_limit": "Against 12 measured cases on GaN and SiC, ten of this method's conduction edges were within about 0.8 eV, as often high as low. MgO's was about 3 eV too low, and that of an oxide of Al and Ti 1.5 eV too high. So a change in the barrier for electrons between insulators was no better than predicting none.", "caveats": ["By our own rule, a cell is partly crystallised if its cations' strongest Bragg peak is over half a perfect crystal's. Glassy ones have 0.15 to 0.4 of it, and some lie between.", "The hybrid's gaps of these glasses can miss those of real films by about 2 eV either way. Silica's is 9.9 eV against a measured 8.9 (Afanas'ev and Stesmans, 2000), and MgO's barriers on GaN are 2.3 eV for holes and 0.1 for electrons, against a measured 1.2 and 2.8 (Supardan and colleagues, 2019)."], "quench_ps": 13.8, "partly_crystallised": false, "density_g_cm3": 7.79, "optical_permittivity_zz": 4.08, "gap_ev": {"r2scan": 3.712, "hse06": 4.617, "dielectric_dependent_pbe0": 5.317, "dielectric_dependent_pbe0_with_vibrations": 5.222}, "cations": {"Ga": {"anions_around": 4.364, "median_bond_angstrom": 1.893}, "Hf": {"anions_around": 6.0, "median_bond_angstrom": 2.102}}, "largest_force_left_ev_angstrom": 0.03, "structure_from_learned_potential": {"lattice_angstrom": [[11.078, 0.0, 0.0], [0.0, 11.078, 0.0], [0.0, 0.0, 11.078]], "sites_fractional": [["Ga", 0.9423, 0.1259, 0.0025], ["O", 0.1532, 0.6988, 0.7977], ["Hf", 0.1339, 0.1475, 0.1855], ["O", 0.9419, 0.9393, 0.8987], ["Hf", 0.5638, 0.1076, 0.7833], ["O", 0.713, 0.1263, 0.6761], ["O", 0.4714, 0.9235, 0.1368], ["Hf", 0.8639, 0.6401, 0.3298], ["O", 0.0441, 0.2483, 0.0689], ["O", 0.3519, 0.5067, 0.2373], ["N", 0.5658, 0.7801, 0.8964], ["Ga", 0.1937, 0.4626, 0.1665], ["O", 0.7082, 0.6295, 0.7599], ["O", 0.1796, 0.0545, 0.9362], ["O", 0.9617, 0.1643, 0.8372], ["Hf", 0.1406, 0.1916, 0.8118], ["Hf", 0.3795, 0.9326, 0.2947], ["Hf", 0.6173, 0.7931, 0.708], ["Ga", 0.1977, 0.7253, 0.1116], ["Ga", 0.6691, 0.8575, 0.412], ["O", 0.5874, 0.284, 0.8434], ["Hf", 0.0707, 0.6817, 0.63], ["O", 0.4751, 0.5644, 0.4552], ["O", 0.5765, 0.6142, 0.1075], ["Hf", 0.0355, 0.5819, 0.9092], ["O", 0.2422, 0.2987, 0.1994], ["O", 0.4655, 0.3461, 0.0626], ["O", 0.5152, 0.956, 0.6906], ["Hf", 0.4126, 0.3184, 0.2605], ["Ga", 0.5987, 0.4404, 0.0967], ["O", 0.8421, 0.2644, 0.2445], ["Hf", 0.3365, 0.99, 0.6439], ["Hf", 0.8446, 0.0146, 0.764], ["Ga", 0.3205, 0.2635, 0.5904], ["O", 0.704, 0.0288, 0.8855], ["O", 0.96, 0.7446, 0.219], ["O", 0.1003, 0.8192, 0.0064], ["Ga", 0.5002, 0.4264, 0.5422], ["Ga", 0.594, 0.0999, 0.2946], ["O", 0.8623, 0.5146, 0.4708], ["Hf", 0.5039, 0.6022, 0.2737], ["O", 0.4323, 0.7552, 0.3247], ["N", 0.9684, 0.0216, 0.1383], ["Hf", 0.0881, 0.1238, 0.5183], ["O", 0.4323, 0.7139, 0.69], ["O", 0.2737, 0.1144, 0.5102], ["N", 0.7003, 0.048, 0.1745], ["O", 0.5899, 0.7727, 0.532], ["Hf", 0.3969, 0.7121, 0.8702], ["Hf", 0.7644, 0.333, 0.8842], ["O", 0.4797, 0.0531, 0.942], ["O", 0.307, 0.8916, 0.8169], ["N", 0.729, 0.4693, 0.9972], ["O", 0.082, 0.9423, 0.4586], ["O", 0.7458, 0.8155, 0.0604], ["Hf", 0.7998, 0.515, 0.6445], ["O", 0.3302, 0.7855, 0.0252], ["O", 0.4086, 0.3889, 0.677], ["O", 0.8943, 0.68, 0.9594], ["Hf", 0.7016, 0.6594, 0.9617], ["Hf", 0.9092, 0.3862, 0.1211], ["O", 0.0568, 0.154, 0.343], ["N", 0.8024, 0.9714, 0.4263], ["O", 0.2612, 0.0202, 0.1668], ["O", 0.8223, 0.3664, 0.7227], ["O", 0.2131, 0.8081, 0.2579], ["O", 0.9608, 0.7358, 0.4741], ["O", 0.8141, 0.23, 0.0169], ["Hf", 0.3335, 0.9688, 0.003], ["O", 0.4004, 0.3241, 0.4487], ["Ga", 0.138, 0.7932, 0.4039], ["Ga", 0.7754, 0.1264, 0.5219], ["O", 0.4359, 0.1402, 0.2677], ["Hf", 0.8525, 0.0849, 0.2678], ["N", 0.1659, 0.575, 0.0441], ["Hf", 0.3937, 0.7165, 0.5132], ["O", 0.7781, 0.8728, 0.6778], ["O", 0.9695, 0.5617, 0.7153], ["O", 0.4262, 0.5397, 0.8924], ["Hf", 0.9309, 0.8428, 0.0724], ["O", 0.8802, 0.2512, 0.4813], ["O", 0.5805, 0.4133, 0.269], ["Hf", 0.4191, 0.3679, 0.8741], ["O", 0.0387, 0.4527, 0.2246], ["O", 0.9557, 0.4278, 0.9415], ["O", 0.7024, 0.7136, 0.3276], ["N", 0.2097, 0.6803, 0.5113], ["O", 0.6646, 0.2007, 0.4075], ["O", 0.6635, 0.4241, 0.54], ["O", 0.3935, 0.1546, 0.7122], ["Ga", 0.9264, 0.8996, 0.5272], ["O", 0.5449, 0.9612, 0.3731], ["O", 0.1605, 0.0339, 0.7045], ["Hf", 0.7709, 0.3633, 0.3886], ["O", 0.8068, 0.4912, 0.2448], ["O", 0.936, 0.0607, 0.6087], ["O", 0.015, 0.8452, 0.6803], ["Hf", 0.6231, 0.9502, 0.0379], ["O", 0.3418, 0.8947, 0.4882], ["O", 0.1521, 0.2626, 0.6388], ["Hf", 0.1157, 0.8875, 0.8309], ["O", 0.253, 0.3092, 0.8826]]}, "structure_after_r2scan": {"lattice_angstrom": [[11.081, -0.321, -0.215], [-0.321, 11.408, -0.079], [-0.215, -0.079, 10.864]], "sites_fractional": [["Ga", 0.9148, 0.1464, 0.0135], ["O", 0.1604, 0.6986, 0.7979], ["Hf", 0.1443, 0.1353, 0.1608], ["O", 0.9488, 0.9204, 0.8969], ["Hf", 0.5759, 0.1092, 0.7878], ["O", 0.7271, 0.1251, 0.6844], ["O", 0.4801, 0.9245, 0.1406], ["Hf", 0.8536, 0.6438, 0.337], ["O", 0.041, 0.2548, 0.0745], ["O", 0.3659, 0.5034, 0.2288], ["N", 0.5553, 0.7762, 0.8884], ["Ga", 0.2078, 0.4602, 0.1676], ["O", 0.7014, 0.6428, 0.7434], ["O", 0.186, 0.0466, 0.9468], ["O", 0.9674, 0.1566, 0.8506], ["Hf", 0.1472, 0.1751, 0.812], ["Hf", 0.3803, 0.9313, 0.2963], ["Hf", 0.6058, 0.7947, 0.7014], ["Ga", 0.2036, 0.7197, 0.1104], ["Ga", 0.6605, 0.8606, 0.4143], ["O", 0.5873, 0.2797, 0.8387], ["Hf", 0.0654, 0.6782, 0.6275], ["O", 0.4535, 0.5678, 0.4567], ["O", 0.5833, 0.6212, 0.1146], ["Hf", 0.0222, 0.6003, 0.9184], ["O", 0.25, 0.2924, 0.1818], ["O", 0.4739, 0.3511, 0.0626], ["O", 0.5213, 0.9562, 0.6922], ["Hf", 0.4177, 0.3169, 0.2481], ["Ga", 0.6044, 0.457, 0.0952], ["O", 0.852, 0.2761, 0.2626], ["Hf", 0.3436, 0.9859, 0.6427], ["Hf", 0.8492, 0.0127, 0.778], ["Ga", 0.3283, 0.2484, 0.5832], ["O", 0.7212, 0.0398, 0.9042], ["O", 0.9675, 0.759, 0.2512], ["O", 0.089, 0.7933, 0.0054], ["Ga", 0.4888, 0.4344, 0.538], ["Ga", 0.6063, 0.1059, 0.3051], ["O", 0.8604, 0.5011, 0.4594], ["Hf", 0.5106, 0.6135, 0.2814], ["O", 0.4285, 0.755, 0.3144], ["N", 0.9629, 0.0301, 0.1294], ["Hf", 0.0888, 0.1023, 0.5148], ["O", 0.4084, 0.7182, 0.6788], ["O", 0.279, 0.1009, 0.5033], ["N", 0.7152, 0.0607, 0.1912], ["O", 0.5709, 0.774, 0.5224], ["Hf", 0.3802, 0.7069, 0.8618], ["Hf", 0.761, 0.358, 0.8826], ["O", 0.4966, 0.0519, 0.9463], ["O", 0.3117, 0.8952, 0.8179], ["N", 0.6744, 0.4886, 0.9486], ["O", 0.0576, 0.9258, 0.4527], ["O", 0.7473, 0.8283, 0.0681], ["Hf", 0.7923, 0.5324, 0.6356], ["O", 0.3262, 0.7871, 0.0196], ["O", 0.4093, 0.3827, 0.6741], ["O", 0.8789, 0.6851, 0.9709], ["Hf", 0.687, 0.6708, 0.9564], ["Hf", 0.9359, 0.3874, 0.1402], ["O", 0.0867, 0.1307, 0.3257], ["N", 0.799, 0.965, 0.432], ["O", 0.2768, 0.0203, 0.1666], ["O", 0.8034, 0.3853, 0.7125], ["O", 0.2167, 0.8156, 0.2496], ["O", 0.9061, 0.7161, 0.5116], ["O", 0.8034, 0.2575, 0.0231], ["Hf", 0.3494, 0.9667, 0.0028], ["O", 0.4005, 0.3208, 0.4408], ["Ga", 0.1103, 0.7943, 0.3732], ["Ga", 0.7867, 0.1131, 0.5304], ["O", 0.4586, 0.1534, 0.2592], ["Hf", 0.8786, 0.0972, 0.2895], ["N", 0.1573, 0.57, 0.0513], ["Hf", 0.3667, 0.7145, 0.4997], ["O", 0.7716, 0.8752, 0.6815], ["O", 0.9625, 0.5675, 0.7268], ["O", 0.4, 0.5397, 0.8853], ["Hf", 0.9312, 0.8494, 0.0733], ["O", 0.926, 0.18, 0.4635], ["O", 0.5934, 0.4211, 0.2713], ["Hf", 0.43, 0.373, 0.8716], ["O", 0.0678, 0.4441, 0.2502], ["O", 0.9314, 0.4504, 0.9595], ["O", 0.6927, 0.7079, 0.3333], ["N", 0.1787, 0.6844, 0.4845], ["O", 0.6848, 0.2082, 0.4255], ["O", 0.6523, 0.4453, 0.5247], ["O", 0.4114, 0.1474, 0.7011], ["Ga", 0.9098, 0.8866, 0.5443], ["O", 0.5458, 0.9709, 0.3808], ["O", 0.1703, 0.0247, 0.7059], ["Hf", 0.7479, 0.3761, 0.3712], ["O", 0.8139, 0.4998, 0.2257], ["O", 0.948, 0.0408, 0.6298], ["O", 0.0229, 0.8345, 0.681], ["Hf", 0.6364, 0.9634, 0.0539], ["O", 0.339, 0.8895, 0.4834], ["O", 0.1611, 0.2419, 0.6376], ["Hf", 0.1207, 0.8815, 0.8338], ["O", 0.2731, 0.2861, 0.8817]]}, "run_times": ["r²SCAN and HSE06 on the channel's crystal in our DFT code (4 atoms): 11 s on 16 vCPUs (Intel Xeon).", "melt, quench and vibrations of the glass with PET-MAD, 6 runs (102 atoms): 1,981 to 2,552 s each on 4 vCPUs (AMD EPYC).", "r²SCAN relaxation of the glass in our DFT code, 6 runs (102 atoms): 230 to 634 s each on 16 vCPUs (AMD EPYC, Intel Xeon).", "levels of the glass in our DFT code, once with HSE06 and twice with dielectric-dependent PBE0, 6 runs (102 atoms): 392 to 996 s each on 16 vCPUs (AMD EPYC, Intel Xeon).", "melt and quench of the insulator on the channel with PET-MAD, 10 runs (287 atoms): 788 to 1,872 s each on 16 vCPUs (AMD EPYC, Intel Xeon).", "r²SCAN relaxation of the stack in our DFT code, 10 runs (377 atoms): 470 to 1,149 s each on 16 vCPUs (AMD EPYC, Intel Xeon)."]}